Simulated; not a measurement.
{"step": "Mo((CH3)3CN)* → Mo(CH3C(CH2)(CH3)N)* + H*", "face": "tetragonal MoSi₂(110)", "about": "Part of a network of reactions for the thermal atomic layer deposition of MoSi2 on itself. The slab was cut from the crystal at rev-vdW-DF2's lattice (a = 3.215, c = 7.867 Å), and is 6.8 Å thick, with its lowest 50% of atoms held and Mo and Si outermost. In rev-vdW-DF2 its surface energy is 8% above that of the lowest face that was tried, (112), at chemical potentials midway between those of the film's equilibria with its two neighbouring solids. In rev-vdW-DF2's tests of this slab with Cl, CO and an adatom, a finer k-mesh than the energies' moved an energy of adsorption by up to 0.005 eV (0.2%), a wider cell (where the site was the same) by 0.007 eV (0.3%), and more held layers by 0.04 eV (2.1%), where the percentages are of those energies' mean size. The film is taken to be this form of the crystal, though it may grow in another, or be amorphous.", "method": "Plane-wave PAW DFT in our DFT code. rev-vdW-DF2 made the structures and vibrations, from starts that learned potentials proposed, and r²SCAN+rVV10, optB88-vdW and RPBE are single points on those structures. optB88-vdW is close kin to rev-vdW-DF2, so their agreement shows little, and RPBE has no dispersion, so it binds large fragments too weakly. A star marks what is adsorbed. Each fragment is alone in its cell on a clean face, where a film that grows is crowded and rough. Energies are electronic, with no zero-point energy unless they say so. The slab is Mo28Si56, with its lowest 42 atoms held, in a cell of 1.25 nm² by 25 Å, with a dipole correction. Its k-mesh is 2×2 shifted for structures and 3×3 for energies, which are extrapolated from a Gaussian smearing of 0.2 eV. Each energy had a search for lower electronic states. rev-vdW-DF2's also tested for a magnet, and the other methods have spin only where it found one. Wavenumbers are with the slab held still, so by the reduced mass the stretch of a bond to one of its atoms is too low, by up to about half where that atom is much the lighter. Reactants and products are each at their lowest found, and apart, from runs that aren't among those timed here. Atoms count as bonded within 1.22 times the sum of their covalent radii plus 0.1 Å, and hollows of different stacking aren't told apart.", "search": "The learned potential PET-MAD began 18 scans and 40 guesses with the bonds half made, and refined the lowest, which it also tried at 24 other places. Another learned potential climbed from 32 copies of the lowest tops. DFT tried 4 of the lowest paths, and a lower one may exist. Moves between sites and conformers are taken to be faster than the step. One calculator jumped between all these structures, which is the likely cause of any warning on its trajectory's energy.", "known_errors": ["Against 15 barriers of small molecules on Ru, Rh, Ir and NiAl, derived from measurements (three are those of functionals that match molecular beams, one of them RPBE), the mean absolute error was 0.41 eV (46% of the mean size) in rev-vdW-DF2, 0.50 (55%) in r²SCAN+rVV10, 0.35 (39%) in optB88-vdW and 0.16 (18%) in RPBE. On average rev-vdW-DF2 put the 7 from the gas 0.56 eV (77%) too low, the 5 splittings on the surface 0.29 eV (31%) too low and the 3 recombinations 0.28 eV (22%) too high. In rev-vdW-DF2, 29 differences between them of over 0.2 eV (0.87 on average) were 58% off, and 86% had the right sign. So rev-vdW-DF2 missed our pass mark (0.2 eV and 25%, with differences under 50% off and 85% right in sign). RPBE met it. Trends between faces are barely tested. No measured case had a halogen, a precursor or a large ligand, or was on Mo or a silicide.", "In all 26 whole reactions that were checked against tabulated enthalpies (of metal halides, carbonyls and RuO₄), all four methods put the way from the gaseous precursor to the film too far uphill, by a mean 1.6 to 1.9 eV a molecule (47% to 57% of the mean size). Their spread doesn't show this error, and how it's shared among the steps is unknown.", "A random 162 steps were searched again on PET-MAD alone, about three times as hard and from another seed. In rev-vdW-DF2 its top was over 0.1 eV lower (about 14% of a typical barrier) in 24, and that much higher in 11. Only 10 of the lower ones were converged saddles that lead to the products, and those were at most 0.5 eV lower.", "As a test of the program alone, VASP made r²SCAN+rVV10 single points on the same structures for 1099 steps of smaller fragments without spin. Its barriers differed from our DFT code's by a mean 0.004 eV (0.6% of their mean size), and by at most 0.03."], "outcome": "The top is a saddle that was converged on DFT's forces, with a negative curvature along its mode. DFT relaxations from its two sides gave the structures before and after it. Those could stop at 0.05 eV/Å, so either may be a shelf and no true minimum.", "top_above_the_reactants_eV": {"rev-vdW-DF2": 1.25, "r²SCAN+rVV10": 1.42, "optB88-vdW": 1.31, "RPBE": 1.32, "range": "0.17 eV, 13% of their mean size (0.17 eV without RPBE)"}, "reaction_energy_eV": {"rev-vdW-DF2": 0.18, "r²SCAN+rVV10": 0.24, "optB88-vdW": 0.23, "RPBE": 0.69, "range": "0.51 eV, 152% of their mean size (0.06 eV without RPBE)", "signs": "agree"}, "rates": {"about": "By transition-state theory, at kT/h over the highest in free energy of the top and the two sides, with no tunnelling, diffusion or count of equivalent paths. Where two fragments meet, a constant is per site, and is to be multiplied by both coverages. The adsorbate's atoms vibrate harmonically on a rigid slab, with imaginary modes and those under 50 cm⁻¹ raised to that, which understates the entropy of what is loosely bound.", "°C": [200, 300, 400], "forward": {"rev-vdW-DF2_zero_point_change_to_the_top_eV": -0.14, "rev-vdW-DF2_prefactor_over_the_top_at_300_°C_per_s": "1.8e+12", "log10_rate_constant_per_s": {"rev-vdW-DF2": [0.4, 2.5, 4.0], "r²SCAN+rVV10": [-1.4, 1.0, 2.7], "optB88-vdW": [-0.3, 1.9, 3.5], "RPBE": [-0.3, 1.9, 3.5], "range": [1.8, 1.5, 1.3], "range_without_RPBE": [1.8, 1.5, 1.3]}}, "backward": {"rev-vdW-DF2_zero_point_change_to_the_top_eV": 0.02, "rev-vdW-DF2_prefactor_over_the_top_at_300_°C_per_s": "3.1e+13", "log10_rate_constant_per_s": {"rev-vdW-DF2": [1.8, 3.9, 5.4], "r²SCAN+rVV10": [0.8, 3.0, 4.6], "optB88-vdW": [1.8, 3.9, 5.3], "RPBE": [6.6, 7.8, 8.7], "range": [5.8, 4.8, 4.1], "range_without_RPBE": [1.0, 0.9, 0.8]}}}, "in_rev-vdW-DF2": {"apart": {"Mo((CH3)3CN)*": "Mo to 2 Mo and 2 Si; N to 1 Mo", "Mo(CH3C(CH2)(CH3)N)*": "Mo to 2 Mo and 3 Si; C to 1 Mo and 1 Si; H to 1 Mo; N to 1 Mo and 1 Si", "H*": "H to 1 Mo"}, "along_the_path": {"before": {"eV_against_the_top_on_the_structures_mesh": -0.87, "parting_C2–H5_Å": 1.13, "bonded": "Mo to 2 Mo and 2 Si; H to 1 Mo"}, "top": {"eV_against_the_top_on_the_structures_mesh": 0.0, "parting_C2–H5_Å": 1.72, "bonded": "Mo to 2 Mo and 2 Si; C to 1 Mo; H to 1 Mo"}, "after": {"eV_against_the_top_on_the_structures_mesh": -0.12, "parting_C2–H5_Å": 2.23, "bonded": "Mo to 2 Mo and 2 Si; C to 1 Mo; H to 1 Mo and 1 Si"}}, "at_the_top": {"bonds_to_the_slab_Å": {"Mo1–Si(s)": [2.4, 2.54], "Mo1–Mo(s)": [2.58, 3.36], "C2–Mo(s)": [2.41], "H5–Mo(s)": [1.77]}, "own_bonds_Å": {"C2–C6": 1.55, "C6–C7": 1.54, "C6–C11": 1.54, "Mo1–N15": 1.76, "C6–N15": 1.44}, "bader_charge_e": -0.38, "bader_charges_e": {"Mo1": 0.65, "C2": -0.22, "C6": 0.38, "C7": 0.03, "C11": 0.02, "N15": -1.01}, "work_function_eV": {"clean": 4.45, "with_it": 4.25}, "d_band_centre_of_the_bonded_atoms_when_clean_eV": -0.11, "largest_move_of_a_slab_atom_Å": 0.2, "wavenumbers_cm-1": "749i 61 88 103 132 157 188 204 211 246 276 296 371 428 482 528 566 592 653 795 892 907 977 1029 1051 1096 1140 1165 1214 1335 1352 1373 1415 1426 1435 1447 1761 2927 2940 2945 2990 3010 3014 3021 3025", "structure_Å": "Mo1 0.00 0.00 1.85; C2 -0.59 3.75 2.36; H3 0.49 3.89 2.43; H4 -1.09 4.67 2.69; H5 -1.51 2.83 1.23; C6 -0.97 2.61 3.35; C7 -0.25 2.88 4.69; H8 -0.55 3.86 5.09; H9 -0.51 2.10 5.42; H10 0.84 2.88 4.53; C11 -2.49 2.57 3.60; H12 -3.05 2.37 2.67; H13 -2.84 3.53 4.00; H14 -2.74 1.76 4.31; N15 -0.54 1.32 2.88; Si(s) 0.14 1.53 0.01; Si(s) 1.04 -1.25 -0.11; Mo(s) -1.62 -0.60 -0.07; Mo(s) 2.62 0.86 -0.06; Mo(s) -0.83 3.85 -0.04"}}, "run_times": ["a search for a fragment's poses with the learned potential PET-MAD (99 atoms): 667 s on 16 vCPUs (Intel Xeon).", "a search for a step's saddles with the learned potential PET-MAD (99 atoms): 1,376 s on 16 vCPUs (AMD EPYC).", "rev-vdW-DF2 search for a saddle and its ends in our DFT code, with the learned potential PET-MAD choosing the steps, 2 runs (99 atoms): 484 to 828 s each on 16 vCPUs (AMD EPYC).", "rev-vdW-DF2 relaxation of a slab in our DFT code (84 atoms): 23 s on 16 vCPUs (AMD EPYC).", "rev-vdW-DF2 single point on a slab in our DFT code, with a search for lower electronic states, 3 runs (84 to 99 atoms): 23 to 313 s each on 16 vCPUs (AMD EPYC).", "r²SCAN+rVV10 single point on a slab in our DFT code, with a search for lower electronic states, 2 runs (84 to 99 atoms): 89 to 197 s each on 16 vCPUs (AMD EPYC).", "optB88-vdW single point on a slab in our DFT code, with a search for lower electronic states, 2 runs (84 to 99 atoms): 34 to 44 s each on 16 vCPUs (AMD EPYC).", "RPBE single point on a slab in our DFT code, with a search for lower electronic states, 2 runs (84 to 99 atoms): 37 to 148 s each on 16 vCPUs (AMD EPYC, Intel Xeon).", "searches for saddles and their ends with a learned potential, and not DFT (99 atoms): 19 s on one shared H100.", "rev-vdW-DF2 force constants of an adsorbate by finite differences in our DFT code, 3 runs (99 atoms): 405 to 592 s each on 16 vCPUs (AMD EPYC)."]}